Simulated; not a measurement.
{"formula": "WO(PO4)", "space_group": "Pna2_1", "property": "infrared spectrum", "method": {"name": "r²SCAN+U (U = 3 eV on W), from the harmonic vibrations at Γ and the Born charges, with those charges from Berry phases, and with the electronic permittivity in HSE06", "program": "dft", "known_error": "In our tests of r²SCAN on 200 measured infrared and Raman lines of 41 crystals, half of the frequencies were within 1.6% and nine in ten within 7%, soft ones worst, but no intensity was compared with a measurement; none of those tests was on a magnet."}, "notes": ["In our tests HSE06's electronic permittivity was 5% below the measured one in MnO, and 7 to 25% below PBEsol+U's in four oxides.", "By symmetry, the optical modes are 21A2, seen in Raman spectra alone; and 20A1 + 20B1 + 20B2, seen in both Raman and infrared spectra.", "Only a few kinds of bond are examined in naming a mode's motion, so it may also stretch others.", "The lines are at their harmonic, transverse frequencies. Stability away from Γ wasn't calculated. Intensities are areas, averaged over directions and for a mole of the formula as it's written. A relative one has the largest as 100, and is null where symmetry forbids the line. Brackets give the direction of the field that is absorbed. Only the main shares of the kinetic energy are given.", "The values leave out spin–orbit coupling.", "The remaining notes are on the crystal's structure and ground state.", "A real form can lie above another if it is made at high pressure or temperature. DFT can also misrank two forms, as r²SCAN puts rutile above anatase, and hcp Co above bcc.", "The gap in r²SCAN+U may be too narrow, but a U on Mo or W can also open a gap in a crystal that is really a metal.", "The magnetic orders were compared without spin–orbit coupling, which is strong on W, and can change which is lowest.", "r²SCAN+U can choose the wrong magnetic order, or give one to a crystal that really has none.", "A U can give moments to a compound with one d electron that really has none, as it does the metal SrVO₃, and VO₂, whose ions really pair."], "caution": "Some of these results are doubtful; see the notes after them.", "structure": {"cell": {"a": 11.301, "b": 6.602, "c": 5.256}, "sites": [["W", "4a", 0.0614, 0.1677, 0], ["P", "4a", 0.1558, 0.47, 0.4925], ["O", "4a", 0.0073, 0.0212, 0.3052], ["O", "4a", 0.0868, 0.667, 0.5157], ["O", "4a", 0.119, 0.3219, 0.7007], ["O", "4a", 0.1328, 0.3709, 0.2321], ["O", "4a", 0.213, 0.0133, 1.0199]], "relaxed_in": "r²SCAN+U (U = 3 eV on W)", "starting_structure": "a measured one from the Crystallography Open Database"}, "values": {"infrared_active_lines": 60, "strongest_line_cm-1": 1060, "its_intensity_km_per_mol": 2047, "total_intensity_km_per_mol": 11259, "highest_polar_longitudinal_frequency_cm-1": 1256, "lines": [{"frequency_cm-1": 13, "symmetry": "A2", "relative_intensity": null, "raman_active": true, "kinetic_energy": "O 72%, W 27%", "motion": "turns PO₄ groups"}, {"frequency_cm-1": 28, "symmetry": "B1 (∥ a)", "relative_intensity": 0, "raman_active": true, "kinetic_energy": "O 87%", "motion": "turns PO₄ groups"}, {"frequency_cm-1": 58, "symmetry": "A2", "relative_intensity": null, "raman_active": true, "kinetic_energy": "W 60%, O 30%"}, {"frequency_cm-1": 88, "symmetry": "B1 (∥ a)", "relative_intensity": 0, "raman_active": true, "kinetic_energy": "W 55%, O 39%"}, {"frequency_cm-1": 107, "symmetry": "A1 (∥ c)", "relative_intensity": 0, "raman_active": true, "kinetic_energy": "O 68%, W 26%"}, {"frequency_cm-1": 110, "symmetry": "A2", "relative_intensity": null, "raman_active": true, "kinetic_energy": "O 84%"}, {"frequency_cm-1": 119, "symmetry": "B2 (∥ b)", "relative_intensity": 0, "raman_active": true, "kinetic_energy": "O 81%, W 18%", "motion": "turns PO₄ groups"}, {"frequency_cm-1": 134, "symmetry": "B2 (∥ b)", "relative_intensity": 0, "raman_active": true, "kinetic_energy": "O 70%, W 22%"}, {"frequency_cm-1": 140, "symmetry": "B1 (∥ a)", "relative_intensity": 0, "raman_active": true, "kinetic_energy": "O 68%, W 21%"}, {"frequency_cm-1": 142, "symmetry": "A1 (∥ c)", "relative_intensity": 0, "raman_active": true, "kinetic_energy": "W 57%, O 31%"}, {"frequency_cm-1": 155, "symmetry": "B2 (∥ b)", "relative_intensity": 0, "raman_active": true, "kinetic_energy": "W 46%, O 45%"}, {"frequency_cm-1": 162, "symmetry": "A1 (∥ c)", "relative_intensity": 0, "raman_active": true, "kinetic_energy": "O 86%"}, {"frequency_cm-1": 166, "symmetry": "A2", "relative_intensity": null, "raman_active": true, "kinetic_energy": "O 90%", "motion": "turns PO₄ groups"}, {"frequency_cm-1": 189, "symmetry": "A1 (∥ c)", "relative_intensity": 0, "raman_active": true, "kinetic_energy": "O 71%, W 24%"}, {"frequency_cm-1": 198, "symmetry": "A2", "relative_intensity": null, "raman_active": true, "kinetic_energy": "O 56%, W 41%"}, {"frequency_cm-1": 198, "symmetry": "A1 (∥ c)", "relative_intensity": 0, "raman_active": true, "kinetic_energy": "O 85%", "motion": "turns PO₄ groups"}, {"frequency_cm-1": 199, "symmetry": "B2 (∥ b)", "relative_intensity": 2, "raman_active": true, "kinetic_energy": "O 66%, W 31%"}, {"frequency_cm-1": 203, "symmetry": "B1 (∥ a)", "relative_intensity": 1, "raman_active": true, "kinetic_energy": "O 89%", "motion": "turns PO₄ groups"}, {"frequency_cm-1": 206, "symmetry": "A2", "relative_intensity": null, "raman_active": true, "kinetic_energy": "O 52%, W 40%"}, {"frequency_cm-1": 224, "symmetry": "A2", "relative_intensity": null, "raman_active": true, "kinetic_energy": "O 51%, W 44%"}, {"frequency_cm-1": 227, "symmetry": "B1 (∥ a)", "relative_intensity": 0, "raman_active": true, "kinetic_energy": "W 60%, O 39%"}, {"frequency_cm-1": 229, "symmetry": "B2 (∥ b)", "relative_intensity": 5, "raman_active": true, "kinetic_energy": "O 67%, W 22%"}, {"frequency_cm-1": 233, "symmetry": "A1 (∥ c)", "relative_intensity": 21, "raman_active": true, "kinetic_energy": "O 61%, W 35%"}, {"frequency_cm-1": 234, "symmetry": "B2 (∥ b)", "relative_intensity": 0, "raman_active": true, "kinetic_energy": "O 80%, W 16%", "motion": "turns PO₄ groups"}, {"frequency_cm-1": 242, "symmetry": "B1 (∥ a)", "relative_intensity": 0, "raman_active": true, "kinetic_energy": "O 78%"}, {"frequency_cm-1": 253, "symmetry": "A1 (∥ c)", "relative_intensity": 2, "raman_active": true, "kinetic_energy": "O 85%"}, {"frequency_cm-1": 265, "symmetry": "B2 (∥ b)", "relative_intensity": 1, "raman_active": true, "kinetic_energy": "O 67%, W 30%"}, {"frequency_cm-1": 266, "symmetry": "A2", "relative_intensity": null, "raman_active": true, "kinetic_energy": "O 79%"}, {"frequency_cm-1": 275, "symmetry": "B1 (∥ a)", "relative_intensity": 1, "raman_active": true, "kinetic_energy": "O 71%, W 19%", "motion": "shifts PO₄ groups"}, {"frequency_cm-1": 280, "symmetry": "A1 (∥ c)", "relative_intensity": 5, "raman_active": true, "kinetic_energy": "O 66%, W 29%"}, {"frequency_cm-1": 289, "symmetry": "B2 (∥ b)", "relative_intensity": 19, "raman_active": true, "kinetic_energy": "O 72%, W 20%"}, {"frequency_cm-1": 289, "symmetry": "A2", "relative_intensity": null, "raman_active": true, "kinetic_energy": "O 63%, W 30%"}, {"frequency_cm-1": 293, "symmetry": "A1 (∥ c)", "relative_intensity": 0, "raman_active": true, "kinetic_energy": "O 96%"}, {"frequency_cm-1": 294, "symmetry": "B1 (∥ a)", "relative_intensity": 14, "raman_active": true, "kinetic_energy": "O 72%, W 20%"}, {"frequency_cm-1": 315, "symmetry": "A2", "relative_intensity": null, "raman_active": true, "kinetic_energy": "O 96%"}, {"frequency_cm-1": 326, "symmetry": "A1 (∥ c)", "relative_intensity": 0, "raman_active": true, "kinetic_energy": "O 73%, W 17%"}, {"frequency_cm-1": 348, "symmetry": "A2", "relative_intensity": null, "raman_active": true, "kinetic_energy": "O 78%"}, {"frequency_cm-1": 352, "symmetry": "B1 (∥ a)", "relative_intensity": 9, "raman_active": true, "kinetic_energy": "O 89%"}, {"frequency_cm-1": 360, "symmetry": "A1 (∥ c)", "relative_intensity": 0, "raman_active": true, "kinetic_energy": "O 95%", "motion": "bends PO₄ groups"}, {"frequency_cm-1": 369, "symmetry": "B2 (∥ b)", "relative_intensity": 2, "raman_active": true, "kinetic_energy": "O 93%", "motion": "bends PO₄ groups"}, {"frequency_cm-1": 372, "symmetry": "A2", "relative_intensity": null, "raman_active": true, "kinetic_energy": "O 88%", "motion": "bends PO₄ groups"}, {"frequency_cm-1": 380, "symmetry": "B1 (∥ a)", "relative_intensity": 5, "raman_active": true, "kinetic_energy": "O 92%", "motion": "bends PO₄ groups"}, {"frequency_cm-1": 389, "symmetry": "B2 (∥ b)", "relative_intensity": 3, "raman_active": true, "kinetic_energy": "O 79%"}, {"frequency_cm-1": 393, "symmetry": "B2 (∥ b)", "relative_intensity": 0, "raman_active": true, "kinetic_energy": "O 99%", "motion": "bends PO₄ groups"}, {"frequency_cm-1": 402, "symmetry": "B1 (∥ a)", "relative_intensity": 0, "raman_active": true, "kinetic_energy": "O 97%", "motion": "bends PO₄ groups"}, {"frequency_cm-1": 417, "symmetry": "A1 (∥ c)", "relative_intensity": 0, "raman_active": true, "kinetic_energy": "O 98%", "motion": "bends PO₄ groups"}, {"frequency_cm-1": 419, "symmetry": "A2", "relative_intensity": null, "raman_active": true, "kinetic_energy": "O 97%", "motion": "bends PO₄ groups"}, {"frequency_cm-1": 436, "symmetry": "B1 (∥ a)", "relative_intensity": 0, "raman_active": true, "kinetic_energy": "O 96%"}, {"frequency_cm-1": 444, "symmetry": "B2 (∥ b)", "relative_intensity": 0, "raman_active": true, "kinetic_energy": "O 96%"}, {"frequency_cm-1": 565, "symmetry": "B1 (∥ a)", "relative_intensity": 0, "raman_active": true, "kinetic_energy": "O 51%, P 45%", "motion": "bends PO₄ groups"}, {"frequency_cm-1": 572, "symmetry": "B2 (∥ b)", "relative_intensity": 3, "raman_active": true, "kinetic_energy": "O 55%, P 44%", "motion": "bends PO₄ groups"}, {"frequency_cm-1": 577, "symmetry": "A1 (∥ c)", "relative_intensity": 1, "raman_active": true, "kinetic_energy": "O 55%, P 44%", "motion": "bends PO₄ groups"}, {"frequency_cm-1": 580, "symmetry": "A2", "relative_intensity": null, "raman_active": true, "kinetic_energy": "O 56%, P 42%", "motion": "bends PO₄ groups"}, {"frequency_cm-1": 585, "symmetry": "A1 (∥ c)", "relative_intensity": 0, "raman_active": true, "kinetic_energy": "O 56%, P 40%", "motion": "bends PO₄ groups"}, {"frequency_cm-1": 586, "symmetry": "A1 (∥ c)", "relative_intensity": 0, "raman_active": true, "kinetic_energy": "O 54%, P 44%", "motion": "bends PO₄ groups"}, {"frequency_cm-1": 590, "symmetry": "B2 (∥ b)", "relative_intensity": 0, "raman_active": true, "kinetic_energy": "O 53%, P 44%", "motion": "bends PO₄ groups"}, {"frequency_cm-1": 591, "symmetry": "A2", "relative_intensity": null, "raman_active": true, "kinetic_energy": "O 57%, P 41%", "motion": "bends PO₄ groups"}, {"frequency_cm-1": 592, "symmetry": "B2 (∥ b)", "relative_intensity": 1, "raman_active": true, "kinetic_energy": "O 54%, P 41%", "motion": "bends PO₄ groups"}, {"frequency_cm-1": 598, "symmetry": "B1 (∥ a)", "relative_intensity": 0, "raman_active": true, "kinetic_energy": "O 55%, P 42%", "motion": "bends PO₄ groups"}, {"frequency_cm-1": 602, "symmetry": "A2", "relative_intensity": null, "raman_active": true, "kinetic_energy": "O 58%, P 39%", "motion": "bends PO₄ groups"}, {"frequency_cm-1": 610, "symmetry": "B1 (∥ a)", "relative_intensity": 0, "raman_active": true, "kinetic_energy": "O 58%, P 39%", "motion": "bends PO₄ groups"}, {"frequency_cm-1": 750, "symmetry": "A1 (∥ c)", "relative_intensity": 38, "raman_active": true, "kinetic_energy": "O 95%", "motion": "stretches W–O"}, {"frequency_cm-1": 751, "symmetry": "A2", "relative_intensity": null, "raman_active": true, "kinetic_energy": "O 94%", "motion": "stretches W–O"}, {"frequency_cm-1": 858, "symmetry": "B1 (∥ a)", "relative_intensity": 13, "raman_active": true, "kinetic_energy": "O 92%", "motion": "stretches W–O"}, {"frequency_cm-1": 871, "symmetry": "B2 (∥ b)", "relative_intensity": 45, "raman_active": true, "kinetic_energy": "O 92%", "motion": "stretches W–O"}, {"frequency_cm-1": 978, "symmetry": "A1 (∥ c)", "relative_intensity": 97, "raman_active": true, "kinetic_energy": "O 69%, P 31%", "motion": "stretches P–O antisymmetrically"}, {"frequency_cm-1": 983, "symmetry": "A2", "relative_intensity": null, "raman_active": true, "kinetic_energy": "O 68%, P 32%", "motion": "stretches P–O antisymmetrically"}, {"frequency_cm-1": 989, "symmetry": "B2 (∥ b)", "relative_intensity": 0, "raman_active": true, "kinetic_energy": "O 69%, P 31%", "motion": "stretches P–O antisymmetrically"}, {"frequency_cm-1": 995, "symmetry": "B1 (∥ a)", "relative_intensity": 0, "raman_active": true, "kinetic_energy": "O 68%, P 32%", "motion": "stretches P–O antisymmetrically"}, {"frequency_cm-1": 1058, "symmetry": "A1 (∥ c)", "relative_intensity": 1, "raman_active": true, "kinetic_energy": "O 64%, P 36%", "motion": "stretches P–O antisymmetrically"}, {"frequency_cm-1": 1060, "symmetry": "A2", "relative_intensity": null, "raman_active": true, "kinetic_energy": "O 66%, P 34%", "motion": "stretches P–O antisymmetrically"}, {"frequency_cm-1": 1060, "symmetry": "B1 (∥ a)", "relative_intensity": 100, "raman_active": true, "kinetic_energy": "O 64%, P 36%", "motion": "stretches P–O antisymmetrically"}, {"frequency_cm-1": 1060, "symmetry": "A1 (∥ c)", "relative_intensity": 19, "raman_active": true, "kinetic_energy": "O 68%, P 32%", "motion": "stretches P–O antisymmetrically"}, {"frequency_cm-1": 1064, "symmetry": "B2 (∥ b)", "relative_intensity": 54, "raman_active": true, "kinetic_energy": "O 67%, P 32%", "motion": "stretches P–O antisymmetrically"}, {"frequency_cm-1": 1107, "symmetry": "B1 (∥ a)", "relative_intensity": 4, "raman_active": true, "kinetic_energy": "O 89%", "motion": "stretches P–O"}, {"frequency_cm-1": 1109, "symmetry": "B2 (∥ b)", "relative_intensity": 43, "raman_active": true, "kinetic_energy": "O 74%, P 25%", "motion": "stretches P–O antisymmetrically"}, {"frequency_cm-1": 1114, "symmetry": "A2", "relative_intensity": null, "raman_active": true, "kinetic_energy": "O 98%", "motion": "stretches P–O symmetrically"}, {"frequency_cm-1": 1125, "symmetry": "B2 (∥ b)", "relative_intensity": 11, "raman_active": true, "kinetic_energy": "O 94%", "motion": "stretches P–O"}, {"frequency_cm-1": 1129, "symmetry": "B1 (∥ a)", "relative_intensity": 21, "raman_active": true, "kinetic_energy": "O 79%, P 20%", "motion": "stretches P–O"}, {"frequency_cm-1": 1138, "symmetry": "A1 (∥ c)", "relative_intensity": 1, "raman_active": true, "kinetic_energy": "O 98%", "motion": "stretches P–O symmetrically"}, {"frequency_cm-1": 1258, "symmetry": "A2", "relative_intensity": null, "raman_active": true, "kinetic_energy": "O 67%, P 33%", "motion": "stretches P–O antisymmetrically"}]}, "ground_state": {"method": "r²SCAN+U", "program": "dft", "energy_above_hull_meV_per_atom": 6, "magnetic_order": "ferromagnetic"}, "notes_on_the_results": {"notes": ["The second strongest line, at 978 cm⁻¹, is 97% as strong as the strongest, so a small error could make them change places.", "The Born charges, as means over directions and each element's atoms, are 6.20 for W, 5.34 for P and −2.31 for O. A line's dipole needn't follow from the mean Born charges, since their principal values run from −5.37 to −0.83 for O.", "The lowest vibration at Γ, at 13 cm⁻¹, is too near zero to tell whether the crystal would distort.", "The stiffness against its softest strain is too small, or too uncertain, to tell whether the structure is mechanically stable.", "The remaining notes are on the crystal's structure and ground state.", "The crystal lies 6 meV per atom above another structure of this formula, one from the Materials Project in space group P2_12_12_1."]}, "run_times": {"this_property": ["r²SCAN+U finite-difference Γ-point phonons with their ground state, 2 runs (28 atoms, spin-polarised): 29 min (60 k-points) and 2.0 h (252 k-points) on 16 vCPUs (AMD EPYC).", "r²SCAN+U single point with Berry-phase polarisation, 43 runs (28 atoms, 168 k-points, spin-polarised): 3.0 to 8.3 min each on 16 vCPUs, summing to 3.5 h.", "HSE06 single point (28 atoms, 24 k-points, spin-polarised): 7.6 min on 16 vCPUs (AMD EPYC).", "HSE06 DFPT permittivity and Born charges with their ground state (28 atoms, 24 k-points, spin-polarised): 66 min on 32 vCPUs (AMD EPYC).", "Together these used 132 vCPU-hours."]}}